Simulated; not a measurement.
{"material": "amorphous H₄₀Si₃₀N₂₀O₁₀ at 2.102 g/cm³", "nominal_atomic_percent": {"H": 40.0, "N": 20.0, "O": 10.0, "Si": 30.0}, "how_its_cells_were_made": "Learned potentials (NEPs) cooled 6 melts of about 140 atoms (starting temperature 3500 to 4000 K) at 7.7 to 33 K/ps, at the stated density. Of several coolings of each, the amorphous one of lowest energy was annealed by the learned potential PET-MAD. The amorphous ones were 6 from the NEP fitted to PBEsol. VASP, in r²SCAN+rVV10 without spin, then relaxed each glass's atoms at 0 K. Springs hindered gas molecules from forming while it was hot, and O from bonding to C or H. The density is an input. So fast a quench leaves far more dangling bonds than a real film has, and the composition may really crystallise or unmix.", "cell": "Number 1 of 6. One cell's values scatter about the glass's.", "atoms_in_the_cell": {"H": 56, "N": 28, "O": 14, "Si": 42}, "structure": {"method": "A learned potential's quench, last relaxed in r²SCAN+rVV10 by our DFT code.", "cubic_cell_side_angstrom": 11.353, "positions_angstrom": {"H": [[11.28, 5.2, 2.21], [3.79, 1.36, 0.12], [6.7, 9.07, 8.32], [6.1, 1.57, 10.05], [4.7, 7.9, 4.56], [5.5, 3.0, 4.91], [5.23, 7.04, 10.78], [1.12, 10.36, 10.49], [9.03, 0.41, 2.01], [10.73, 8.63, 10.91], [0.74, 4.28, 7.03], [2.59, 6.41, 7.92], [0.97, 5.73, 9.9], [4.46, 8.46, 6.98], [2.43, 7.55, 10.68], [8.95, 2.62, 0.36], [7.83, 3.9, 9.49], [6.59, 11.32, 0.79], [2.34, 1.84, 2.16], [10.21, 5.24, 8.86], [4.24, 1.23, 3.83], [3.85, 10.67, 10.85], [2.62, 8.99, 0.66], [4.12, 1.32, 8.83], [5.34, 1.91, 1.95], [2.94, 3.4, 5.62], [0.89, 11.3, 1.4], [6.69, 6.92, 8.73], [1.79, 1.34, 10.79], [1.64, 5.9, 0.83], [8.69, 5.9, 7.14], [2.27, 1.8, 4.63], [10.04, 2.36, 3.9], [6.48, 4.87, 7.47], [6.85, 7.17, 3.96], [9.13, 6.75, 4.71], [0.8, 8.37, 1.35], [11.1, 3.46, 10.92], [7.82, 2.1, 3.26], [6.42, 11.19, 9.42], [1.46, 3.79, 1.09], [9.72, 5.08, 0.35], [7.5, 4.51, 6.12], [4.54, 6.22, 7.82], [4.33, 8.49, 9.39], [11.29, 3.0, 8.61], [4.94, 10.61, 7.63], [4.66, 3.34, 7.58], [6.33, 1.18, 4.93], [0.76, 3.28, 3.34], [8.09, 0.43, 10.67], [6.77, 2.26, 7.81], [4.11, 1.3, 6.42], [6.17, 6.94, 6.3], [10.94, 2.24, 1.64], [3.2, 3.43, 9.74]], "N": [[4.25, 3.89, 0.68], [7.39, 4.77, 5.15], [9.76, 7.31, 1.69], [1.56, 11.04, 5.9], [9.48, 10.19, 9.16], [5.44, 4.84, 9.82], [10.19, 4.48, 5.29], [3.13, 4.21, 3.12], [1.68, 5.56, 5.07], [7.89, 9.41, 2.1], [10.6, 0.89, 10.72], [6.1, 2.29, 10.76], [2.29, 7.37, 8.04], [9.57, 7.81, 8.64], [4.23, 6.54, 1.79], [5.32, 9.08, 0.96], [0.29, 9.25, 7.57], [8.55, 2.11, 5.86], [6.99, 6.83, 1.43], [0.8, 0.55, 8.44], [7.41, 11.24, 6.99], [10.51, 9.78, 2.73], [8.7, 5.0, 2.77], [11.18, 6.63, 6.77], [8.45, 11.09, 4.37], [1.86, 8.29, 5.48], [5.89, 4.63, 2.85], [0.06, 2.03, 6.11]], "O": [[0.23, 0.72, 3.73], [2.26, 2.6, 7.62], [5.89, 10.76, 3.12], [6.76, 9.2, 5.44], [0.29, 7.3, 3.54], [9.03, 1.47, 8.54], [9.25, 9.38, 6.35], [3.63, 11.0, 1.97], [1.66, 9.95, 3.4], [8.23, 8.4, 11.02], [2.76, 9.99, 8.08], [3.82, 10.26, 4.67], [7.26, 4.36, 0.54], [4.55, 5.25, 5.1]], "Si": [[3.06, 4.58, 4.79], [5.86, 4.38, 4.54], [4.85, 2.25, 0.59], [8.98, 10.53, 2.83], [8.87, 5.32, 4.48], [0.71, 2.12, 7.73], [0.8, 0.41, 10.17], [0.5, 10.84, 2.73], [1.34, 10.59, 7.54], [0.27, 5.18, 5.98], [6.11, 7.76, 5.08], [7.94, 1.49, 7.33], [9.88, 6.33, 7.9], [1.04, 7.84, 6.96], [10.4, 2.36, 0.27], [7.21, 5.18, 1.93], [9.51, 8.7, 10.08], [3.54, 8.55, 8.14], [2.26, 9.84, 4.92], [9.95, 5.58, 1.72], [8.25, 7.97, 1.25], [6.32, 10.48, 8.12], [10.05, 2.74, 5.31], [4.36, 11.18, 3.43], [7.73, 1.33, 4.52], [6.42, 10.17, 1.69], [7.98, 10.2, 5.75], [9.26, 0.4, 9.78], [9.97, 9.26, 7.79], [5.81, 5.77, 8.42], [3.52, 7.76, 2.8], [1.76, 7.07, 4.23], [1.89, 3.24, 2.39], [4.34, 4.82, 2.1], [3.86, 4.54, 10.48], [11.05, 8.21, 2.32], [3.82, 2.12, 7.62], [3.78, 9.9, 0.76], [5.46, 7.36, 0.84], [1.07, 1.1, 5.08], [2.11, 6.12, 10.78], [6.71, 3.84, 10.45]]}}, "density": {"method": "It's an input.", "g_per_cm3": 2.1}, "pressure": {"method": "The static pressure at that density, in r²SCAN+rVV10 by our DFT code.", "known_error": "It was within 1.5 GPa of VASP's in 19 films. It depends on the quench, and isn't a prediction of a deposited film's stress.", "gpa": 3.9}, "thermal_conductivity": {"method": "Calculated by the harmonic theory of Allen and Feldman, in r²SCAN+rVV10 without spin, by our plane-wave PAW DFT code. That relaxed the cell's atoms again at its volume, to 0.003 eV/Å, and found its force constants by perturbation theory, at 500 eV and the k-point (¼, ¼, ¼). They were interpolated to 4×4×4 wavevectors, with the long-ranged forces of the Born charges. A mode's diffusivity sums its couplings to the others by the heat flux, and we gave that sum's delta function a Gaussian's standard deviation of 1.8 meV, which is four spacings of the lower half of the modes. The modes have Bose–Einstein statistics, and the structure is frozen at every temperature. Anharmonicity, the long free paths of sound waves, any electrons' heat and a film's interfaces are left out.", "known_error": "It failed its check, and can read far too low. For 17 films of silicon nitride, silicon and carbon at room temperature, it gave a median 0.7 of the measured value, and 0.4 to 1.0 for eight in ten. It told them apart no better than one constant does. Hydrogenated silicon came out at a third of the measured value, and a bulk diamond-like carbon at under a tenth. Three carbon films read 0.8 to 1.5 at room temperature, and 0.4 to 0.9 at 100 K.", "at_300_k_w_per_m_k": 0.556, "along_x_y_and_z_at_300_k_w_per_m_k": [0.658, 0.538, 0.472], "by_temperature_w_per_m_k": {"100 K": 0.286, "150 K": 0.385, "200 K": 0.454, "250 K": 0.51, "300 K": 0.556, "400 K": 0.627, "500 K": 0.674, "600 K": 0.707}}, "dielectric_response": {"method": "Perturbation theory in r²SCAN+rVV10 by our DFT code, on a shifted 2×2×2 mesh, with the ions' part from the harmonic modes at Γ. One soft mode can dominate that part in a cell.", "known_error": "These weren't checked against measurements, and defect levels in a quenched cell's gap can inflate them. In 16 cells the electronic constant was a median 7% above that of a method in VASP, and the static one 11%.", "electronic_dielectric_constant": 3.28, "static_dielectric_constant": 5.42, "mean_born_charges_e": {"H": -0.38, "N": -2.25, "O": -1.89, "Si": 2.63}}, "run_times": ["r²SCAN+rVV10 relaxation, perturbation theory with a field and Allen–Feldman sums in our DFT code (140 atoms): 1,344 s on 16 vCPUs (AMD EPYC)."]}